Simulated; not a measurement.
{"formula": "AgBi2CuO2S2", "space_group": "P-4m2", "property": "dielectric response", "method": {"name": "r²SCAN perturbation theory, at 0 K", "program": "dft", "known_error": "In our tests of r²SCAN on salts of Pb or Bi, without spin–orbit coupling, the electronic permittivity was typically 26% too low where it was over 10 (6 crystals)."}, "notes": ["Our six compounds of Cu had electronic permittivities 15 to 38% too high.", "The indices and the reflectance, at normal incidence, hold well below the gap and above the vibrations, and the polarisability is by Clausius and Mossotti's relation. A single permittivity is a mean over directions, and the single index and the reflectance follow from the mean electronic permittivity. The principal indices are listed lowest first, and the birefringence is their spread.", "Tensors have x along a and y in the plane of a and b, and a Born tensor is that of the atom at its site's listed position, with a row for each direction of the field. An element's sites are numbered in the structure's order.", "The listed frequencies are harmonic, at Γ and transverse, with each degenerate set given once, and a negative one is imaginary. Stability away from Γ wasn't calculated.", "The remaining notes are on the crystal's structure and ground state.", "r²SCAN binds monovalent Cu in oxides too weakly against divalent Cu and the metal, by about 0.1 eV for each Cu atom in our test against measurement. So it makes Cu₂O unstable against CuO and Cu, though the real one is stable.", "The ground state's two gaps alone don't show whether spin–orbit coupling has inverted the bands.", "r²SCAN puts Cu's and Ag's filled d levels too high, so such a compound's gap is typically 0.6 to 1.1 eV too narrow, and can close.", "With spin–orbit coupling a gap in r²SCAN is usually too narrow, unless the bands are inverted, so it needn't be nearer the real one than the gap without."], "caution": "Some of these results are doubtful; see the notes after them.", "structure": {"cell": {"a": 3.895, "c": 8.968}, "sites": [["Ag", "1a", 0, 0, 0], ["Bi", "2g", 0, 0.5, 0.3595], ["Cu", "1b", 0.5, 0.5, 0], ["O", "1c", 0.5, 0.5, 0.5], ["O", "1d", 0, 0, 0.5], ["S", "2g", 0, 0.5, 0.8153]], "relaxed_in": "r²SCAN", "starting_structure": "a calculated one from the Open Quantum Materials Database"}, "values": {"static_permittivity": null, "electronic_permittivity": 10.1, "ionic_permittivity": null, "refractive_index": 3.18, "principal_refractive_indices": [3.068, 3.233, 3.233], "birefringence": 0.165, "reflectance_below_the_gap": 0.272, "electronic_polarisability_Å3_per_formula_unit": 24.4, "static_permittivity_tensor": null, "electronic_permittivity_tensor": [[10.5, 0, 0], [0, 10.5, 0], [0, 0, 9.41]], "born_charges_e": [{"site": "Ag", "mean": 1.08, "tensor": [[1.1, 0, 0], [0, 1.1, 0], [0, 0, 1.04]]}, {"site": "Bi", "mean": 5.81, "tensor": [[5.97, 0, 0], [0, 6.0, 0], [0, 0, 5.45]]}, {"site": "Cu", "mean": 1.25, "tensor": [[1.28, 0, 0], [0, 1.28, 0], [0, 0, 1.18]]}, {"site": "O1", "mean": -3.84, "tensor": [[-3.84, 0, 0], [0, -3.84, 0], [0, 0, -3.83]]}, {"site": "O2", "mean": -3.86, "tensor": [[-3.85, 0, 0], [0, -3.85, 0], [0, 0, -3.87]]}, {"site": "S", "mean": -3.13, "tensor": [[-3.44, 0, 0], [0, -3.23, 0], [0, 0, -2.7]]}], "infrared_active_frequencies_cm-1": [-96, -34, 35, 63, 87, 113, 170, 201, 270, 369, 433, 443], "permittivity_that_each_adds": null, "other_optical_frequencies_cm-1": [157, 264], "highest_polar_longitudinal_frequency_cm-1": 513}, "ground_state": {"method": "r²SCAN", "program": "dft", "energy_above_hull_meV_per_atom": 38, "magnetic_order": "none"}, "notes_on_the_results": {"notes": ["The least direct gap is only 0.99 eV in r²SCAN, whose gaps are usually too narrow, and spin–orbit coupling is left out, so the electronic permittivity and the figures that follow from it may be far off.", "The static permittivity is too unsure to count as a result. A vibration at Γ is imaginary, at 96i cm⁻¹, so in r²SCAN the crystal would distort, unless zero-point motion or heat holds it. The ions' response holds only at a minimum. Moving the atoms along the vibration at 96i cm⁻¹ would lower the space group to Pm or C2, or further, depending on how its components are combined. From the electrons and the real vibrations alone, the static permittivity would be 121 in the plane of a and b and 29.0 along c, with a mean of 90.3. That leaves out a polar vibration that came out imaginary or at zero, so a real crystal's value may be far higher for a field along that vibration's dipole.", "The lowest optical vibration's kinetic energy is 72% S and 13% Cu, and the highest one's 88% O.", "Spin–orbit coupling may invert the bands, and these values, which leave it out, could then be far off."]}, "run_times": {"this_property": ["r²SCAN DFPT Γ-point phonons, permittivity and Born charges with their ground state (8 atoms, 192 k-points, further k-points of its own for the field's response): 60 s on 16 vCPUs (Intel Xeon)."]}}